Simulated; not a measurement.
{"formula": "SrNiGe2Si", "space_group": "I4mm", "property": "band gap", "method": {"name": "HSE06, without phonons or spin–orbit coupling", "program": "dft", "known_error": "In our tests HSE06 closed several narrow gaps, of up to 0.3 eV, and an optical one of 0.75 eV. A zero can also be false where the real crystal has a lower symmetry."}, "values": {"band_gap_eV": 0.0}, "structure": {"cell": {"a": 4.323, "c": 9.809}, "sites": [["Sr", "2a", 0, 0, 0], ["Ni", "2a", 0, 0, 0.3577], ["Ge", "4b", 0, 0.5, 0.2484], ["Si", "2a", 0, 0, 0.5909]], "relaxed_in": "r²SCAN", "starting_structure": "a calculated one from the Open Quantum Materials Database"}, "ground_state": {"method": "r²SCAN", "program": "dft", "energy_above_hull_meV_per_atom": 90, "band_gap_eV": 0.0, "magnetic_order": "none"}, "run_times": {"this_property": ["HSE06 single point with band energies (5 atoms, 243 k-points, bands at 6 k-points): 25 s on 16 vCPUs (AMD EPYC)."]}}